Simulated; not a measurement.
{"formula": "In3GaAs4", "space_group": "P-43m", "property": "point defect", "of": {"defect": "interstitial H"}, "method": {"name": "r²SCAN+rVV10 supercell at one k-point, searched from several starting structures in PBEsol, corrected for its size, and set against HSE06's band edges", "program": "VASP 6.6.1, with our DFT code for the band edges and the permittivity, and pydefect 0.10.1 for the correction", "known_error": "Hydrogen's levels were 0.07 eV from measured ones on average in eight semiconductors; formation energies were 0.5 eV off for Schottky and Frenkel pairs, nearly all in halides, and a like calculation of neutral oxygen vacancies was 0.8 eV off."}, "notes": ["Charges from +1 to −1 were calculated, in a supercell of 48 atoms whose images lie 10.3 Å apart. There, at one mean-value k-point, away from Γ, VASP relaxed eleven defect structures with PBEsol, and then, with r²SCAN+rVV10, the best at each charge that the defect held. A relaxation stops, often at its first step in the second functional, once it is predicted to gain under 4 meV more in the first or 8 meV in the second, and that gain is counted. One that runs out of steps may have up to 50 meV left. The size correction (after Kumagai and Oba) uses a static permittivity of 14.5, from our DFT code's perturbation theory with r²SCAN. That functional gives this crystal a direct gap of only 0.28 eV, so the permittivity is a rough one, from a coarse k-mesh that avoids the points of high symmetry.", "H₂ is taken as no richer than at 1000 K and 1 bar, and all else is at 0 K."], "caution": "Some of these results are doubtful; see the notes after them.", "values": {"host_band_gap_eV": 0.58, "stable_charges": [1, 0], "transition_levels": [{"charges": "+1/0", "above_valence_band_eV": 0.58, "below_conduction_band_eV": 0.0, "kind": "shallow donor"}], "formation_energy_with_fermi_level_at_valence_band_top_eV": {"+1": 1.26, "0": 1.84, "-1": 2.8}, "formation_energy_with_fermi_level_in_mid_gap_eV": 1.55, "growth_for_these_energies": {"favours_the_defect": "most", "chemical_potentials_from_elements_at_0_K_eV": {"H": -0.71}, "in_equilibrium_with": ["H₂ gas at 1000 K and 1 bar"]}}, "structure": {"cell": {"a": 5.973}, "sites": [["In", "3c", 0, 0.5, 0.5], ["Ga", "1a", 0, 0, 0], ["As", "4e", 0.2395, 0.2395, 0.2395]], "relaxed_in": "r²SCAN+rVV10", "starting_structure": "an ordered model of a disordered alloy, made by putting other elements into a structure from the Materials Project or the Crystallography Open Database and relaxing it with the learned potential PET-OMat"}, "ground_state": {"method": "r²SCAN+rVV10", "program": "our DFT code", "energy_above_hull_meV_per_atom": 15, "magnetic_order": "none"}, "notes_on_the_results": {"notes": ["Aligned by the mean electrostatic potential, HSE06's valence-band top lies 0.14 eV below r²SCAN+rVV10's, and its conduction-band bottom 0.18 eV above r²SCAN+rVV10's, whose gap is 0.26 eV with the supercell's settings. Unless it is said below, a deep level stays put while those edges move, so its depth changes by that edge's shift.", "The level (+1/0) is shallow: no deeper state of its electron was found by a search that began in PBEsol, and a hydrogen-like model with a calculated band mass of 0.052 free-electron masses binds it by under 0.01 eV. No negative state was found to be stable in the gap (though the crossing (+1/−1) lies only 0.19 eV inside the conduction band).", "At a charge of +1, it has 1 As at 1.52 Å.", "At a charge of −1 it or the atoms near it can rearrange, but the best such structure that was found misses being stable by 0.38 eV where it comes nearest: it has 1 Ga at 1.62 Å, and one Ga atom has moved 0.9 Å towards it.", "Only its likeliest places were calculated, so a lower one may have been missed. With so narrow a gap in r²SCAN the bands are far from parabolic, so the band mass is rough, and so is a shallow level's depth. Only the nearest neighbours are listed, so longer bonds may be left out.", "The remaining notes are on the crystal's structure and ground state.", "In r²SCAN+rVV10, a gap as narrow as this crystal's is often half the real one, or less."]}, "run_times": {"this_property": ["Our DFT code, r²SCAN single point, 2 runs (8 atoms): 9 s (54 k-points) and 15 s (256 k-points) on 4 vCPUs (Intel Xeon).", "Our DFT code, r²SCAN single point with band energies, 4 runs (8 atoms): from 9 s (5×5×5 k-mesh, bands at 4 k-points) to 16 s (108 k-points, bands at 51 k-points) on 4 vCPUs, summing to 47 s.", "Our DFT code, HSE06 single point with band energies, 2 runs (8 atoms, 5×5×5 k-mesh): 37 s (bands at 1 k-point) and 44 s (bands at 3 k-points) on 16 vCPUs (AMD EPYC).", "Our DFT code, r²SCAN DFPT permittivity and Born charges with their ground state (8 atoms, 54 k-points): 3.3 min on 4 vCPUs (Intel Xeon).", "Our DFT code, r²SCAN DFPT Γ-point phonons with their ground state (8 atoms, 54 k-points): 17 min on 4 vCPUs (Intel Xeon).", "pydefect, finite-size charge corrections, 13 runs: 2 s each on 4 vCPUs (Intel Xeon), summing to 26 s.", "Its runs, timed or not, include those on the perfect crystal, and any on an element, but not those behind its hull of competing phases."]}}